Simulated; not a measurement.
{"formula": "CsAu", "space_group": "Pm-3m", "property": "Seebeck coefficient against doping and temperature", "of": {"carriers": "electrons"}, "method": {"name": "Boltzmann equation at a constant relaxation time, on r²SCAN's bands with spin–orbit coupling", "program": "The DFT code and BoltzTraP2 26.3.1", "known_error": "In our only tests with gaps over 1 eV in r²SCAN, on three oxides and TiCoSb, whose gaps reach 2.2 eV, it fell short of all 14 measured coefficients, typically by a third."}, "notes": ["BoltzTraP2 interpolated the bands from 119 k-points that symmetry leaves distinct, and misses further points near the edges by about 1 meV.", "Each mass is that of one parabolic band with as many electrons and the same conductivity or Seebeck coefficient.", "While one sign of carrier conducts, the coefficient depends on how the relaxation time changes with energy, and not on its length. The second set of values has scattering in proportion to the density of states, which in doped crystals missed measurements by more, nearly always falling short, and sometimes had the wrong sign.", "The highest power factor is sought among the dopings of 10¹⁷ to 10²¹ per cm³ that give the coefficient the carriers' own sign, and leave the Fermi level within 0.5 eV of the gap.", "Doping only moves the Fermi level in the static crystal's bands, which is crude at 10²¹ per cm³. Phonon drag and polarons are left out, and whether the crystal can be so doped or so heated isn't calculated.", "The remaining notes are on the crystal's structure and ground state.", "A real form can lie above another if it is made at high pressure or temperature. DFT can also misrank two forms, as r²SCAN puts rutile above anatase, and hcp Co above bcc.", "In an intermetallic compound, boride, carbide or silicide of a transition metal, the gap in r²SCAN can be too wide as well as too narrow."], "caution": "Some of these results are doubtful; see the notes after them.", "values": {"net_doping_per_cm3": [1e+18, 1e+19, 1e+20, 1e+21], "seebeck_coefficient_microvolt_per_K": {"300 K": [-433, -240, -85, -25], "600 K": [-526, -330, -152, -50], "900 K": [-585, -388, -202, -75]}, "seebeck_coefficient_with_scattering_by_density_of_states_microvolt_per_K": {"300 K": [-383, -194, -53, -8], "600 K": [-472, -276, -102, -16], "900 K": [-522, -326, -142, -27]}, "conductivity_over_relaxation_time_1e18_per_ohm_m_s": {"300 K": [0.1, 1.0, 9.8, 76], "600 K": [0.099, 0.99, 9.5, 75], "900 K": [0.094, 0.94, 9.1, 73]}, "undoped_seebeck_coefficient_microvolt_per_K": {"900 K": -79}, "undoped_seebeck_coefficient_with_scattering_by_density_of_states_microvolt_per_K": {"900 K": 462}, "undoped_conductivity_over_relaxation_time_1e18_per_ohm_m_s": {"900 K": 0.0016}, "undoped_carriers_of_each_sign_per_cm3": {"900 K": 8800000000000000.0}, "fermi_level_above_the_conduction_band_bottom_eV": {"300 K": [-0.06, 0.0, 0.12, 0.46], "600 K": [-0.19, -0.06, 0.09, 0.45], "900 K": [-0.33, -0.15, 0.06, 0.43]}, "conductivity_mass_in_electron_masses": {"300 K": [0.27, 0.27, 0.29, 0.37], "600 K": [0.28, 0.29, 0.3, 0.38], "900 K": [0.3, 0.3, 0.31, 0.38]}, "seebeck_mass_in_electron_masses": {"300 K": [0.63, 0.63, 0.64, 0.84], "600 K": [0.65, 0.65, 0.67, 0.85], "900 K": [0.68, 0.68, 0.7, 0.86]}, "highest_power_factor_over_relaxation_time_1e10_W_per_m_K2_s": {"300 K": 7.6, "600 K": 23, "900 K": 44}, "doping_at_that_power_factor_per_cm3": {"300 K": 4e+19, "600 K": 2e+20, "900 K": 4e+20}, "seebeck_coefficient_at_that_power_factor_microvolt_per_K": {"300 K": -133, "600 K": -115, "900 K": -117}, "gap_of_these_bands_eV": 1.29}, "structure": {"cell": {"a": 4.274}, "sites": [["Cs", "1a", 0, 0, 0], ["Au", "1b", 0.5, 0.5, 0.5]], "relaxed_in": "r²SCAN", "starting_structure": "a measured one from the Crystallography Open Database"}, "ground_state": {"method": "r²SCAN", "program": "dft", "energy_above_hull_meV_per_atom": 6, "magnetic_order": "none"}, "notes_on_the_results": {"notes": ["The bands have a gap of 1.29 eV, against a gap of 1.32 eV without spin–orbit coupling.", "Within 0.3 eV of their bottom, the conduction bands have minima at X (3 valleys) and at R (one valley, 0.20 eV higher). Valleys with a barrier of under 15 meV between them count as one.", "The undoped values hang on the gap, and the coefficient above all on the assumption that electrons and holes have the same relaxation time. At 900 K the two sets disagree even in its sign, so the bands alone don't settle it. At 900 K they hold only for a perfect crystal, since a real one's defects can outnumber so few carriers. At 300 and 600 K the gap is too wide for the sums to give them.", "The remaining notes are on the crystal's structure and ground state.", "The crystal lies 6 meV per atom above another structure of this formula, one from Alexandria in space group Cmcm."]}, "run_times": {"this_property": ["r²SCAN+SOC single point with band energies, 4 runs (2 atoms, 108 k-points): from 5 s (bands at 36 k-points) to 10 s (bands at 61 k-points) on 4 vCPUs (Intel Xeon), summing to 29 s.", "BoltzTraP2, band interpolation and Boltzmann transport (2 atoms, 4 bands, 119 irreducible k-points): 9 s on 4 vCPUs (AMD EPYC).", "BoltzTraP2, band interpolation and search for valleys (2 atoms, 4 bands, 119 irreducible k-points): 7 s on 4 vCPUs (AMD EPYC).", "Together these used 3.0 vCPU-minutes."]}}